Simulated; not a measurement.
{"formula": "CeEuP2", "space_group": "R-3m", "property": "orbital make-up of the electronic states", "method": {"name": "r²SCAN+rVV10, with Löwdin's projections of the states", "program": "our DFT code", "known_error": "In our tests on 61 crystals, our DFT code and VASP agreed within 0.05 eV on a centre and 1 point on a share nine times in ten, but another choice of orbitals often changes a share by 10 to 60% of itself, and typically moves a centre by 0.1 eV, or by 0.3 for an early metal's d and 0.7 for a metal's p."}, "notes": ["Our DFT code projects the states on free atoms' orbitals, made orthogonal by Löwdin's method, and our own script averages over energy, so counts and shares are approximate.", "A shell's centre is the mean energy of the middle 80% of its filled states, over all its element's atoms, and its marks are the means around their 10% and 90% points. Its count includes its share of the bonds, so a formally empty shell has one too.", "Energies are from the Fermi level, and states are counted down to −12 eV, or −17 for Ce 5d, Eu 5d and P 3p. A shell may have gaps between its marks, so its centre is a mean and needn't be a level. Weight in a distant band can pull a mark far out, and the centre too.", "Densities of states are of both spins, and are converged to about 5%, except beside narrow peaks and in dips. Those at the Fermi level are averaged over about 0.1 eV, so beside a steep edge they take in its tail.", "Most metals' empty p shells aren't projected on, so their neighbours' counts and shares take in part of that weight.", "The d shells of Ce and Eu are wide enough to take in part of the neighbours' states, so their weight in the filled states and at the Fermi level can be too high.", "These states are calculated without spin–orbit coupling, which would split Ce 4f and Eu 4f.", "The remaining notes are on the crystal's structure and ground state.", "r²SCAN leaves the 4f electron of trivalent Ce at the Fermi level, which can make an insulator a metal. A partly filled 4f shell has several states in r²SCAN, and a calculation can end in one that is up to 0.1 eV per atom above the lowest. r²SCAN can make the volume of a compound of divalent Eu 5% too small.", "r²SCAN+rVV10 can give a metal moments that are too large, or that the real one lacks, and can choose the wrong order."], "caution": "The crystal's structure or ground state is in some doubt; see the notes after the results.", "structure": {"cell": {"a": 4.14, "c": 20.258}, "sites": [["Ce", "3a", 0, 0, 0], ["Eu", "3b", 0, 0, 0.5], ["P", "6c", 0, 0, 0.2546]], "relaxed_in": "r²SCAN+rVV10", "starting_structure": "a calculated one from the Alexandria database"}, "values": {"filled_shells": {"Ce 5d": {"electrons_per_atom": 2.2, "centre_eV": null, "lower_mark_eV": null, "upper_mark_eV": -1.2}, "Ce 4f": {"electrons_per_atom": 0.9, "centre_eV": -1.01, "lower_mark_eV": -2.1, "upper_mark_eV": -0.1}, "Eu 5d": {"electrons_per_atom": 1.6, "centre_eV": null, "lower_mark_eV": null, "upper_mark_eV": -1.0}, "Eu 4f": {"electrons_per_atom": 6.8, "centre_eV": -0.3, "lower_mark_eV": -0.5, "upper_mark_eV": -0.1}, "P 3p": {"electrons_per_atom": 3.7, "centre_eV": -1.91, "lower_mark_eV": -3.0, "upper_mark_eV": -1.1}}, "states_at_the_fermi_level_per_eV_per_atom": 1.73, "mean_states_per_eV_per_atom_in_ranges_from_the_fermi_level": {"−1.5 to 0 eV": 1.71, "−0.3 to 0 eV": 3.16, "0 to 0.3 eV": 1.02, "0 to 1.5 eV": 2.4}, "shares_at_the_fermi_level_percent": {"Eu 4f": 51, "Ce 4f": 42, "P 3p": 2, "Ce 5d": 2, "Eu 5d": 2}, "states_at_the_fermi_level_per_eV_per_atom_of_its_element": {"Ce 5d": 0.14, "Ce 4f": 2.94, "Eu 5d": 0.12, "Eu 4f": 3.56, "P 3p": 0.076}}, "ground_state": {"method": "r²SCAN+rVV10", "program": "our DFT code", "energy_above_hull_meV_per_atom": 0, "magnetic_order": "ferromagnetic", "kind_of_order_is_decided_in_this_method": false}, "notes_on_the_results": {"notes": ["Part of Ce 5d lies far down, among the s bands, which pull its lower mark down to −8.8 eV, and can pull its centre too, which comes out at −2.74 eV, so neither is given as a value.", "Part of Eu 5d lies far down, among the s bands, which pull its lower mark down to −9.3 eV, and can pull its centre too, which comes out at −2.95 eV, so neither is given as a value.", "Within 1.5 eV of the Fermi level the density of states, per eV and atom and averaged over about 0.1 eV, is highest (6.87) at +0.65 eV. It stays above half of that from +0.48 to +0.83 eV. Within 1.5 eV of the Fermi level it is lowest (0.083) at −0.65 eV.", "The remaining notes are on the crystal's structure and ground state.", "The magnetic order is undecided, since the lowest states are too close to rank with confidence.", "r²SCAN puts europium's filled 4f states too high, which often closes a gap, and then makes its magnetic order unreliable. In that functional the crystal's electrons nearly fill whole bands, so the real one may well be a semiconductor."]}, "run_times": {"this_property": ["Our DFT code, r²SCAN+rVV10 single point with density of states (4 atoms, 10×10×10 k-mesh, 19×19×19 k-mesh for the density of states, spin-polarised): 56 s on 16 vCPUs (Intel Xeon)."]}}